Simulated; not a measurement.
{"formula": "La2Ag2Au3", "space_group": "Cmcm", "property": "Mössbauer parameters", "of": {"nucleus": "197Au"}, "method": {"name": "r²SCAN", "program": "dft", "known_error": "Those of linear gold(I) were 11 to 38% too small, and those of square-planar gold(III) up to 1.9 mm/s off, most of all where the measured one is near zero."}, "notes": ["Spin–orbit coupling is left out, which can move the gradients at and beside Au. In our tests it moved some heavy elements' by next to nothing, and Bi's in Bi₂Se₃ by over half.", "The line was fitted to shifts from −1.47 to +2.45 mm/s, so one outside that range may be further off."], "values": {"sites": {"Au1": {"isomer_shift_mm_per_s": null, "quadrupole_splitting_mm_per_s": 2.79, "Vzz_1e21_V_per_m2": 24.6, "asymmetry": 0.64, "Vzz_axis": "along b"}, "Au2": {"isomer_shift_mm_per_s": null, "quadrupole_splitting_mm_per_s": 3.05, "Vzz_1e21_V_per_m2": 28.1, "asymmetry": 0.38, "Vzz_axis": "along a"}}}, "structure": {"cell": {"a": 4.175, "b": 19.851, "c": 8.043}, "sites": [["La", "4c", 0, 0.063, 0.25], ["La", "4c", 0, 0.845, 0.25], ["Ag", "8f", 0, 0.3088, 0.5491], ["Au", "4c", 0, 0.2276, 0.25], ["Au", "8f", 0, 0.4392, 0.0736]], "relaxed_in": "r²SCAN", "starting_structure": "a calculated one from the Alexandria database"}, "ground_state": {"method": "r²SCAN", "program": "dft", "energy_above_hull_meV_per_atom": 28, "magnetic_order": "none"}, "notes_on_the_results": {"notes": ["The parameters are for atoms at rest. Velocities are for the γ ray of 77.3 keV. The splitting has the sign of eQVzz, for the ground level's tabulated quadrupole moment Q of +547 mb (Stone, IAEA, INDC(NDS)-0833, 2021). A site's number counts its element's sites in the structure's order.", "At Au1 the isomer shift comes out as +5.27 mm/s.", "At Au2 the isomer shift comes out as +5.52 mm/s.", "By Löwdin's projections in the DFT code, Au1's d orbitals hold 9.71 electrons, and dxy + dx²−y² − (dxz + dyz)/2 − dz² is +0.04, with z along the axis of Vzz; Au2's d orbitals hold 9.64 electrons, and dxy + dx²−y² − (dxz + dyz)/2 − dz² is 0.00, with z along the axis of Vzz. These counts move charge from anions to cations, so they compare only between sites with like neighbours, and to about 0.03 electron. A positive imbalance makes Vzz more positive, but uneven p orbitals, which aren't counted, often outweigh it.", "The isomer shift is against a source in Pt, from the density at the nucleus by a straight line that is fitted to the measured shifts of 12 sites. It misses those by nearly a fifth of their range, so the shift isn't given as a value."]}, "run_times": {"this_property": ["r²SCAN single point with electric field gradients (14 atoms, 600 k-points): 3.4 min on 4 vCPUs (Intel Xeon).", "r²SCAN single point with electric field gradients on a coarser k-mesh as a check (14 atoms, 270 k-points): 52 s on 4 vCPUs (Intel Xeon).", "r²SCAN single point (14 atoms, 270 k-points): 23 s on 16 vCPUs (AMD EPYC).", "Together these used 23 vCPU-minutes."]}}